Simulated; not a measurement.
{"formula": "Rb3CmO4", "space_group": "P2/c", "property": "electric field gradients and quadrupole couplings", "method": {"name": "r²SCAN", "program": "dft", "known_error": "In our tests on 74 crystals, none a known magnet or with a U, 83 quadrupole couplings lay typically 10% from the measured ones, but small ones can be far off, and in four salts with nearly degenerate d orbitals Fe's Mössbauer splittings were mostly 1.6 to 3 times too large."}, "notes": ["The gradients are for atoms at rest. Vzz is the tensor's principal value of largest size. A coupling is the size of eQVzz/h, for the isotope's tabulated quadrupole moment Q (Stone, IAEA, INDC(NDS)-0833, 2021). A site's number counts its element's sites in the structure's order.", "Spin–orbit coupling is left out, which can move the gradients at and beside Cm. In our tests it moved some heavy elements' by next to nothing, and Bi's in Bi₂Se₃ by over half.", "The gradients are those of the magnetic state, whose order, uneven filling of the orbitals or slight distortion can give a site a gradient or an asymmetry that the structure's symmetry forbids. Where it makes a site's atoms differ, the largest is given. An NQR line leaves out the hyperfine field of that order, which would split it.", "The remaining notes are on the crystal's structure and ground state.", "Nearly all the compounds of Cm from which the hull is built are copies of like elements' compounds, so a missing competing phase is likelier than usual.", "A partly filled 5f shell has several states in r²SCAN, and a calculation can end in one that is up to 0.1 eV per atom above the lowest, with another gap and another ranking of the magnetic orders.", "The ground state's moments on curium are the spins alone, without the orbital moments that spin–orbit coupling brings. The real moments on curium, and their order, may be quite different, or they may vanish.", "r²SCAN puts the filled 5f levels of curium too high and the empty ones too low, so the real gap may be much wider than r²SCAN's, as it was by 1.5 to 2 eV in our tests of three dioxides.", "r²SCAN can choose the wrong magnetic order, or give one to a crystal that really has none."], "caution": "The crystal's structure or ground state is in some doubt; see the notes after the results.", "structure": {"cell": {"a": 6.898, "b": 7.736, "c": 6.38, "beta": 109.58}, "sites": [["Rb", "2e", 0, 0.1154, 0.25], ["Rb", "2e", 0, 0.6405, 0.25], ["Rb", "2f", 0.5, 0.3862, 0.25], ["Cm", "2f", 0.5, 0.8929, 0.25], ["O", "4g", 0.3002, 0.2966, 0.576], ["O", "4g", 0.3239, 0.0829, 0.0238]], "relaxed_in": "r²SCAN", "starting_structure": "a guess, made by putting other elements into another crystal's structure, with its cell estimated from like compounds, by learned potentials and a fit to DFT's volumes"}, "values": {"sites": {"Rb1": {"Vzz_1e21_V_per_m2": -14.4, "asymmetry": 0.0, "Vzz_axis": "at 34° to its shortest bond (to O)", "isotope": "87Rb", "quadrupole_coupling_size_MHz": 46.5, "highest_NQR_line_MHz": 23.2}, "Rb2": {"Vzz_1e21_V_per_m2": -14.2, "asymmetry": 0.12, "Vzz_axis": "at 15° to its shortest bond (to O)", "isotope": "87Rb", "quadrupole_coupling_size_MHz": 45.7, "highest_NQR_line_MHz": 22.9}, "Rb3": {"Vzz_1e21_V_per_m2": -11.0, "asymmetry": 0.65, "Vzz_axis": "along b", "isotope": "87Rb", "quadrupole_coupling_size_MHz": 35.4, "highest_NQR_line_MHz": 18.9}, "Cm": {"Vzz_1e21_V_per_m2": null}, "O1": {"Vzz_1e21_V_per_m2": 8.37, "asymmetry": 0.23, "isotope": "17O", "quadrupole_coupling_size_MHz": 5.18, "highest_NQR_line_MHz": 1.54}, "O2": {"Vzz_1e21_V_per_m2": 7.76, "asymmetry": 0.4, "isotope": "17O", "quadrupole_coupling_size_MHz": 4.8, "highest_NQR_line_MHz": 1.4}}}, "ground_state": {"method": "r²SCAN", "program": "dft", "energy_above_hull_meV_per_atom": 0, "magnetic_order": "ferromagnetic", "kind_of_order_is_decided_in_this_method": false}, "notes_on_the_results": {"notes": ["In 10²¹ V/m², Vzz comes out as +21.2 (asymmetry 0.69) at Cm. That isn't given as a value, since the f shell may be partly filled, and this calculation can't be relied on for which of its orbitals are filled.", "The remaining notes are on the crystal's structure and ground state.", "The magnetic order is undecided, since the lowest states are too close to rank with confidence.", "The gap depends on the order: in r²SCAN and on the same k-points, another state, with opposed spins and no net moment, has a gap that is 0.06 eV wider."]}, "run_times": {"this_property": ["r²SCAN single point with electric field gradients (16 atoms, 160 k-points, spin-polarised): 56 s on 16 vCPUs (Intel Xeon)."]}}